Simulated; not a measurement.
{"formula": "Ta2Pd9Sn", "space_group": "P4/mmm", "property": "optical response and colour of a metal", "method": {"name": "r²SCAN", "program": "dft", "known_error": "In our tests on 21 metals, its reflectance near 633 nm missed the measured one by 4 percentage points in the median, but by 19 to 28 in copper, TiN and AuAl₂, and in an earlier test by 38 in VN."}, "notes": ["The spectrum is that of independent particles, without local fields or spin–orbit coupling. The free electrons' damping isn't calculated, but taken as 0.1 eV. The transitions between bands are smeared by 0.1 eV, and their lifetimes, which would smooth peaks and dips, are left out.", "A reflectance is a flat surface's at normal incidence, and the colour is that of its mirror reflection in daylight. They and ε are means over polarisations. The film is free-standing and has that mean ε, and the sunlight is AM1.5G. The sphere is far smaller than the wavelength, and a value for a range is a mean over photon energy.", "The lowest plasmon is taken as the first energy at which ε₁ rises through zero with an ε₂ under 2, or under 5 if that zero is sharp. The strongest peak of energy loss can lie far higher. Over 8 eV ε₁ often grazes zero, so the plasmon can be many eV wide, and another zero could have counted. Its energy hasn't been tested against measurement."], "values": {"unscreened_plasma_energy_of_free_electrons_eV": 2.35, "least_unscreened_plasma_energy_over_polarisations_eV": 1.71, "polarisation_of_plasmon_and_onset": "across c", "lowest_plasmon_eV": 20.71, "interband_onset_eV": null, "reflectance_percent": {"450 nm": 59, "550 nm": 62, "633 nm": 61, "650 nm": 61}, "permittivity_at_633_nm": {"ε1": 8.0, "ε2": 38}, "interband_ε2": {"0.5 eV": 55, "0.75 eV": 28, "1 eV": 32, "1.25 eV": 29, "1.5 eV": 33, "2 eV": 38, "3 eV": 22, "5 eV": 7.8}, "colour_CIELAB": {"L*": 83, "a*": -2, "b*": 3, "C*": 3}, "sunlight_absorbed_by_an_opaque_piece_percent": 41, "daylight_through_a_10_nm_film_percent": 12, "width_of_hyperbolic_range_eV": 0.0, "absorption_of_a_small_sphere_in_water_um2_per_um3": {"400 to 700 nm": 9.4, "700 to 1350 nm": 2.7}, "mean_interband_ε2_from_800_to_2500_nm": 32}, "structure": {"cell": {"a": 3.949, "c": 11.966}, "sites": [["Ta", "2g", 0, 0, 0.3308], ["Pd", "1c", 0.5, 0.5, 0], ["Pd", "2e", 0, 0.5, 0.5], ["Pd", "2h", 0.5, 0.5, 0.3396], ["Pd", "4i", 0, 0.5, 0.1786], ["Sn", "1a", 0, 0, 0]], "relaxed_in": "r²SCAN", "starting_structure": "a calculated one from the Alexandria database"}, "ground_state": {"method": "r²SCAN", "program": "dft", "energy_above_hull_meV_per_atom": 55, "magnetic_order": "none"}, "notes_on_the_results": {"notes": ["The free electrons' plasma energy is 2.35 eV (2.6 across c and 1.7 along c). The plasmon is given for light polarised across c, where the crystal conducts best. That polarisation's ε₁ first rises through zero at 0.34 eV, but with an ε₂ of 71 that is too damped to count as a plasmon. The lowest zero that is sharp, or has little loss, is the plasmon at 20.71 eV.", "Up to 8 eV, the mean ε₂ of the transitions between bands has a local peak of 42 at 1.7 eV. For light polarised across c, the ε₂ of the transitions between bands is already over 1 at 0.3 eV, the lowest energy that is looked at, so no onset is given. A clear window, in which it stays under 1 just above the plasmon, is looked for only where the plasmon lies under 5 eV.", "The absorption of a small sphere of it in water has no strong, clear peak between 0.5 and 5 eV, but rises to 69 μm² per μm³ by 5 eV. The sphere's plasmon needs ε₁ near −3.5 and a small ε₂.", "From 2.49 eV to 2.67 eV, ε₁ is negative for one polarisation and positive for another, and that is the widest of several such stretches. But to count as hyperbolic it has to be larger in size than ε₂ in both, and no such range is 0.05 eV wide. Within that stretch it comes nearest at 2.60 eV, where ε is −6.8 + 25i across c and 0.77 + 26i along c."]}, "run_times": {"this_property": ["r²SCAN single point with independent-particle optics (12 atoms, 324 k-points, 162-point k-mesh for the optics, 214 bands, k·p interpolation between the k-points): 2.9 min on 4 vCPUs (AMD EPYC)."]}}